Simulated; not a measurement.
{"formula": "GdAl3C3", "space_group": "P6_3/mmc", "property": "band gap", "method": {"name": "HSE06, without phonons or spin–orbit coupling", "program": "dft", "known_error": "In our tests HSE06 and r²SCAN disagreed on which magnets are half-metals, as on Co₂MnSi and Co₂FeSi, and we have no test of one spin's gap against measurement."}, "notes": ["HSE06 exaggerates a metal's splitting of the spins, and can make a half-metal of one that really has no such gap, or no moments.", "The remaining notes are on the crystal's structure and ground state.", "r²SCAN can choose the wrong magnetic order in a metal."], "caution": "The crystal's structure or ground state is in some doubt; see the notes after the results.", "values": {"band_gap_eV": 0.0, "gap_of_one_spin_eV": 0.83}, "structure": {"cell": {"a": 3.433, "c": 17.386}, "sites": [["Gd", "2a", 0, 0, 0], ["Al", "2c", "1/3", "2/3", 0.25], ["Al", "4f", "1/3", "2/3", 0.635], ["C", "2d", "1/3", "2/3", 0.75], ["C", "4f", "1/3", "2/3", 0.0949]], "relaxed_in": "r²SCAN", "starting_structure": "a calculated one from the Materials Project"}, "ground_state": {"method": "r²SCAN", "program": "dft", "energy_above_hull_meV_per_atom": 0, "band_gap_eV": 0.0, "magnetic_order": "ferromagnetic", "kind_of_order_is_decided_in_this_method": false}, "notes_on_the_results": {"notes": ["The bands touch, cross or nearly do, so any gap is under 0.05 eV.", "The band edges aren't followed once the gap has closed, so how far the bands overlap or have crossed is unknown.", "It is a half-metal in HSE06: the minority spin has a gap of 0.83 eV, with the Fermi level about 0.3 eV above the gap's lower edge.", "In r²SCAN it is a half-metal too.", "The remaining notes are on the crystal's structure and ground state.", "The magnetic order is undecided, since the lowest states are too close to rank with confidence."]}, "run_times": {"this_property": ["HSE06 single point, 2 runs (14 atoms, 128 k-points, spin-polarised): 59 to 82 s each on 16 vCPUs.", "PBEsol+U single point, 2 runs (14 atoms, 25 k-points, spin-polarised): 5 s each on 4 vCPUs (AMD EPYC).", "PBEsol+U search for the lowest filling of the orbitals (14 atoms, 25 k-points, spin-polarised, light settings): 4 s on 4 vCPUs (AMD EPYC).", "Together these used 39 vCPU-minutes."]}}